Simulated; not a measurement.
{"formula": "Mg3Rh4Ga", "space_group": "P4/mmm", "property": "relaxed structure and formation energy", "method": {"name": "r²SCAN", "program": "dft", "known_error": "On alloys and other crystals with few anions or none in our tests, it missed measured formation enthalpies by 0.05 eV per atom and volumes by 1.5% on average. Its competing phases and elements may have used any of our builds. Put on one zero, their energies agreed within 0.13 meV per atom in nine of ten, but about one magnetic run in fifty ended in another state."}, "notes": ["A learned potential took the relaxation's first steps, and DFT finished it. No distortion of lower symmetry was looked for, except any that an order of spins or orbitals brings, so the crystal may be unstable against one.", "The hull is built from a list of measured and predicted phases of these elements, in the same method. Most of those were relaxed by a learned potential and then loosely by DFT, which in a few left the potential's cell as it was.", "In our tests the cohesive energies of 22 transition metals missed by 0.4 eV per atom on average, and a compound carries its elements' errors in proportion.", "The states at the Fermi level are averaged over about 0.1 eV.", "A label such as Mg1 counts that element's sites, in the structure's order.", "The formation energy is relative to hcp Mg, fcc Rh and α-Ga.", "Our list of phases has no other structure of this formula, so none was compared."], "values": {"formation_energy_eV_per_atom": -0.605, "energy_above_hull_meV_per_atom": 1, "cohesive_energy_eV_per_atom": 4.32, "band_gap_eV": 0.0, "states_at_fermi_level_per_eV_per_atom": 0.38, "unenhanced_sommerfeld_coefficient_mJ_per_K2_per_mol_of_atoms": 0.89, "density_g_per_cm3": 8.04, "volume_Å3_per_atom": 14.31, "magnetic_order": "none", "dimensions_of_bonding": 3, "is_polar": false, "nearest_neighbours_Å": {"Mg–Rh": 2.62, "Rh–Ga": 2.62}, "neighbours": {"Mg1": "8 Rh at 2.68 Å and 6 Mg (4 at 3.05 and 2 at 3.07 Å)", "Mg2": "8 Rh at 2.62 Å, 4 Ga at 3.05 Å and 2 Mg at 3.07 Å", "Mg3": "8 Rh at 2.68 Å, 4 Mg at 3.05 Å and 2 Ga at 3.07 Å", "Rh": "6 Mg (2 at 2.62 and 4 at 2.68 Å), 2 Ga at 2.62 Å and 5 Rh (1 at 2.96 and 4 at 3.05 Å)", "Ga": "8 Rh at 2.62 Å and 6 Mg (4 at 3.05 and 2 at 3.07 Å)"}, "lowest_mixture_of_other_formulas": [{"formula": "Mg5Rh6Ga", "space_group": "Immm", "share_of_atoms": 0.5, "formation_energy_eV_per_atom": -0.562, "structure_is_from": "Alexandria"}, {"formula": "Mg2Rh3Ga", "space_group": "P-3m1", "share_of_atoms": 0.5, "formation_energy_eV_per_atom": -0.651, "structure_is_by_analogy": true}], "energy_above_that_mixture_meV_per_atom": 1}, "structure": {"cell": {"a": 4.319, "c": 6.138}, "sites": [["Mg", "1a", 0, 0, 0], ["Mg", "1b", 0, 0, 0.5], ["Mg", "1c", 0.5, 0.5, 0], ["Rh", "4i", 0, 0.5, 0.259], ["Ga", "1d", 0.5, 0.5, 0.5]], "relaxed_in": "r²SCAN", "before_relaxation": {"source": "a calculated one from the Open Quantum Materials Database", "space_group": "P4/mmm", "cell": {"a": 4.365, "c": 6.184}, "sites": [["Mg", "1a", 0, 0, 0], ["Mg", "1b", 0, 0, 0.5], ["Mg", "1c", 0.5, 0.5, 0], ["Rh", "4i", 0, 0.5, 0.2577], ["Ga", "1d", 0.5, 0.5, 0.5]]}}, "notes_on_the_results": {"notes": ["The relaxed crystal is itself among the listed phases, one from OQMD.", "No lower state came from starting with parallel spins."]}, "run_times": {"relaxation_and_ground_state": ["The learned potential PET-MAD, first guess at the structure, which DFT may not use (8 atoms): 15 s on 4 vCPUs (AMD EPYC).", "r²SCAN single point, 5 runs (8 atoms): from 6 s (256 k-points, light settings) to 11 s (768 k-points) on 4 vCPUs (AMD EPYC), summing to 44 s.", "r²SCAN relaxation (8 atoms, 360 k-points, 6 steps): 15 s on 4 vCPUs (AMD EPYC).", "r²SCAN relaxation (8 atoms, 768 k-points, 4 steps): 10 s on 16 vCPUs (AMD EPYC).", "r²SCAN single point with band energies (8 atoms, 392 k-points, bands at 186 k-points): 11 s on 4 vCPUs (AMD EPYC).", "Together these used 8.3 vCPU-minutes."]}}